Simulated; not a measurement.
{"formula": "C17H15N5O2", "space_group": "P1", "property": "refractive index and optical absorption", "method": {"name": "r²SCAN+rVV10 by independent particles, moved to HSE06's gap, without excitons, local fields, phonons or spin–orbit coupling", "program": "dft", "known_error": "In our tests on three crystals of molecules or rare-gas atoms the refractive index was 6 to 9% too high, partly because their relaxed cells are denser than the measured ones."}, "notes": ["Local fields, which are strong in a molecule or a molecular ion, would lower the index most along its bonds, and can halve the birefringence, though they hardly changed a carbonate's.", "The onsets rest on HSE06's gap, which is too narrow in such crystals, and leave out excitons, which lower a real edge and so take back much of that error, or reverse it. In our two tests, that gap lay 0.3 and 0.4 eV above the measured edge of absorption.", "Coordinates of k are in the reciprocal axes of the conventional cell."], "caution": "Some of these results are doubtful; see the notes after them.", "values": {"refractive_index_at_long_wavelengths": 1.88, "electronic_permittivity": 3.55, "refractive_index_at_589_nm": 1.98, "refractive_index_at_589_nm_by_polarisation": {"at 50° from a": 1.68, "at 41° from a": 2.0, "at 38° from b": 2.22}, "birefringence_at_long_wavelengths": 0.439, "birefringence_at_589_nm": 0.535, "abbe_number": 10, "onset_of_direct_absorption_at_1_per_μm_eV": 2.89, "onset_above_band_gap_eV": 0.06, "onset_of_direct_absorption_at_10_per_μm_eV": 3.18, "direct_absorption_at_589_nm_per_μm": 0, "efficiency_of_an_ideal_solar_cell_0.5_μm_thick_by_direct_absorption_percent": 4.1}, "structure": {"cell": {"a": 4.699, "b": 5.71, "c": 13.412, "alpha": 79.76, "beta": 87.48, "gamma": 90.14}, "sites": [["C", "1a", 0, 0, 0], ["C", "1a", 0.0062, 0.6913, 0.525], ["C", "1a", 0.1989, 0.5376, 0.3489], ["C", "1a", 0.2107, 0.8233, 0.4604], ["C", "1a", 0.228, 0.8769, 0.0563], ["C", "1a", 0.2917, 0.9637, 0.1465], ["C", "1a", 0.3065, 0.7491, 0.3715], ["C", "1a", 0.3373, 0.1264, 0.6933], ["C", "1a", 0.3817, 0.2713, 0.7643], ["C", "1a", 0.4885, 0.9153, 0.6989], ["C", "1a", 0.5253, 0.8952, 0.3021], ["C", "1a", 0.5743, 0.2105, 0.8403], ["C", "1a", 0.6816, 0.8522, 0.7738], ["C", "1a", 0.7269, -0.0008, 0.845], ["C", "1a", 0.8925, 0.4842, 0.5009], ["C", "1a", 0.9441, 0.2385, 0.1177], ["C", "1a", 0.9908, 0.4074, 0.4128], ["H", "1a", 0.0484, 0.7738, 0.9062], ["H", "1a", 0.1833, 0.1754, 0.6356], ["H", "1a", 0.2764, 0.4747, 0.281], ["H", "1a", 0.295, 0.9871, 0.4786], ["H", "1a", 0.2619, 0.4341, 0.7625], ["H", "1a", 0.4541, 0.7976, 0.6454], ["H", "1a", 0.5028, 0.084, 0.3048], ["H", "1a", 0.5996, 0.3222, 0.8964], ["H", "1a", 0.6496, 0.5099, 0.1091], ["H", "1a", 0.7415, 0.8403, 0.3213], ["H", "1a", 0.7291, 0.3837, 0.5505], ["H", "1a", 0.7961, 0.6859, 0.7793], ["H", "1a", 0.8682, 0.4667, 0.2138], ["H", "1a", 0.9071, 0.2446, 0.3936], ["H", "1a", 0.9334, 0.7526, 0.5937], ["O", "1a", 0.3129, 0.5972, 0.9601], ["O", "1a", 0.5038, 0.8562, 0.1995], ["N", "1a", 0.1519, 0.135, 0.1786], ["N", "1a", 0.3715, 0.6848, 0.0371], ["N", "1a", 0.8036, 0.4137, 0.1507], ["N", "1a", 0.8656, 0.1802, 0.0306], ["N", "1a", 0.928, 0.9193, 0.9163]], "relaxed_in": "r²SCAN+rVV10", "starting_structure": "a measured one from the Crystallography Open Database"}, "ground_state": {"method": "r²SCAN+rVV10", "program": "dft", "energy_above_hull_meV_per_atom": 250, "magnetic_order": "none"}, "notes_on_the_results": {"notes": ["Every transition is moved up by 0.98 eV, which makes the least direct gap 2.89 eV, as in HSE06. The band gap in HSE06 is 2.83 eV, and without phonons nothing is absorbed between the two.", "The transition across r²SCAN+rVV10's least direct gap, at a point near k = (0.43, −0.19, 0.22), is weak: its Kane energy 2|p|²/m is 0.03 eV, as a mean over polarisations. The first transition at that point whose mean Kane energy is 1 eV or more lies 0.85 eV higher.", "Some polarisation reaches 1 per μm at 2.89 eV, but from 2.98 to 3.13 eV none does, and only at 3.27 eV do they all. The first polarisation lies at 26° from a and the last at 51° from c, 82° apart. In between, the strongest absorption falls back to 0.43 per μm, at 3.12 eV.", "Up to 10 eV, the mean ε₂, smoothed by 0.1 eV, has peaks of 3.3 at 4.0 eV, 2.2 at 5.2 eV, 4.4 at 6.4 eV and 1.2 at 8.1 eV.", "Sunlight (AM1.5G) offers 2.9 mA/cm² above the band gap of 2.83 eV, of which a film 500 nm thick on a mirror, with no reflection at its front, absorbs 1.8 by direct transitions. With only the radiative loss of a perfect absorber with that gap, a film's efficiency would be 4.1%.", "A weaker band lies below the main absorption, and the onset at 1 per μm may be either's.", "The remaining notes are on the crystal's structure and ground state.", "In our tests on crystals of molecules, so narrow a gap in r²SCAN+rVV10 was typically 25 to 40% narrower than HSE06's, which may itself be too narrow."]}, "run_times": {"this_property": ["HSE06 single point with band energies (39 atoms, 32 k-points, bands at 6 k-points): 45 s on 16 vCPUs (AMD EPYC).", "r²SCAN+rVV10 single point with independent-particle optics (39 atoms, 50 k-points, 150 bands, k·p interpolation between the k-points): 28 s on 16 vCPUs (AMD EPYC).", "r²SCAN+rVV10 single point with independent-particle optics (39 atoms, 50 k-points, 1 k-point for the optics, 50 empty bands): 28 s on 16 vCPUs (AMD EPYC).", "Together these used 27 vCPU-minutes."]}}